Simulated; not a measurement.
{"capacitor": "A film of polar (Pca2₁) HfO₂ (001), 8 cation planes thick, at the polar bulk's lattice, between Ti(0001) electrodes", "model": "It's a periodic stack at 0 K, which starts as one domain with abrupt, coherent interfaces, though the search may move their outermost anions. One slab of the electrode joins the film's top to the next image's bottom, which shorts the capacitor. The cell's area is 78.5 Å², each plane has 6 of the film's cations, and the electrodes are strained onto it. Unless a change is named, the film starts stoichiometric, with each face ending in half of a plane of O, one for each outermost cation. Polarisation is counted from the cubic fluorite's, with every O kept between its two planes of cations.", "method": "Plane-wave PAW DFT in VASP 6.6.1 at 520 eV, with 2 irreducible k-points, Gaussian smearing of 0.15 eV and no spin. For each face the learned potential PET-MAD proposed structures, from a basin-hopping search of the registry and the outermost atoms' places, at one orientation of the electrode. Where it found several low ones, they were ranked by three DFT steps each, in a film of 6 cation planes whose middle was held as in the bulk. The whole stack's atoms and its third cell vector were then relaxed in r²SCAN+rVV10, with PET-MAD proposing the steps. Every other method is a single point on that structure. A barrier is the distance from the Fermi level to the film's band edge, extrapolated to its outermost cations along the straight line of the electrostatic potential at its middle's atoms, whose slope is the field. In a polar (001) fluorite that line is fitted with a tail from each face, which falls to 31% a plane, so its field is the one that the middle would have without the faces' distortions. r²SCAN+rVV10's edges are those of a crystal that repeats the film's middle, on a Γ-centred mesh and without spin–orbit coupling. Each other method's edges are those, moved by its difference from r²SCAN+rVV10 in the bulk. r²SCAN+rVV10, PBEsol, LDA and RPBE, whose gaps are too small, are each self-consistent in the whole stack, as is TASK, whose gap is wider. The values with HSE06's edges keep r²SCAN+rVV10's potential and Fermi level in the stack. The polarisation is the Berry phase of the crystal that repeats the middle, and the displacement field adds the electrons' response to the film's field, by PBEsol's optical permittivity. A layer's offset is null where it lacks a fifth or more of the bulk's anions. A contact is a pair within 1.2 times the sum of its covalent radii, and isn't a bond where anions lie between two metals.", "known_errors": "These ideal interfaces miss our marks against measured ones, which are rough, oxidised and full of defects. Our 52 barriers with HSE06's edges are a mean of 0.6 eV (28%) off, counting three that we couldn't calculate as wholly wrong, and their changes between electrodes 0.47 eV (94%), with 71% of signs right. In GaN the Fermi level always came out too near the valence band, by up to 1.2 eV. In our own tests, HSE06 in the whole stack differed from its edges alone by a mean of 0.15 eV, and by up to 0.7 (25%). An electrode twice as thick moved two stacks' barriers by up to 0.07 eV (3%), and Quantum ESPRESSO matched VASP's PBEsol barriers to a mean of 0.01 eV (under 1%). The barriers' changes on switching also miss our mark. Eight are a mean of 0.7 eV (130%) from measured ones, which is worse than guessing no change. SrRuO₃'s screening length on BaTiO₃ is 2.1 and 3.4 times two measured ones. An electrode twice as thick moved two stacks' changes by 0.05 eV (14 and 10%). Faces of nearly the same energy can have very different barriers, and the search can miss a lower one. Between HfO₂, Hf₀.₅Zr₀.₅O₂ and ZrO₂ on one electrode, beyond the usual shift between those films, 30% of the barriers differed by over 0.25 eV (14% of their mean), and the worst by 2.5 eV, which can reverse the change on switching. So such a difference may come from the face that was found, and not from the film or electrode.", "the_film's_bulk": {"lattice": "stress-free", "atoms_in_its_cell": 12, "that_cell's_r²SCAN+rVV10_edges_A": [5.221, 5.012, 5.035], "angles_deg": [90.0, 90.0, 90.0], "gaps_eV": {"r²SCAN+rVV10": 4.95, "PBEsol": 4.36, "LDA": 4.28, "RPBE": 4.54, "TASK": 5.82, "HSE06": 6.12}, "the_polar_phase's_r²SCAN+rVV10_polarisation_across_the_film_uC_per_cm2": 54.8, "its_PBEsol_optical_permittivity": 5.0}, "the_electrodes": {"crystal": "hcp Ti", "face": "Ti(0001)", "r²SCAN+rVV10_bulk_a_b_c_A": [2.927, 2.927, 4.626], "principal_strains_to_fit_the_film_percent": [3.0, 2.7], "atomic_planes": 6, "atoms_in_its_first_plane": {"Ti": 10}}, "on_switching": {"about": "The downward state is the upward one inverted. Each polarity has its own lowest interfaces, so these include any change in their bonding or registry, which a real electrode may not follow. The effective screening length is ε₀ times the barrier's change over the displacement field's, and is negative where that bonding outweighs the imperfect screening."}, "polarised_upwards": {"outcome": "It stays polar, with 95% of the bulk's polarisation across its middle.", "between_the_outermost_cation_planes_A": 17.48, "barriers_at_the_bottom_and_top_eV": {"HSE06's edges on r²SCAN+rVV10's line-up": {"for_electrons": [1.54, 1.22], "for_holes": [4.59, 4.9]}, "r²SCAN+rVV10": {"for_electrons": [1.11, 0.8], "for_holes": [3.84, 4.15]}, "PBEsol": {"for_electrons": [0.95, 0.74], "for_holes": [3.42, 3.64]}, "LDA": {"for_electrons": [0.88, 0.7], "for_holes": [3.41, 3.59]}, "RPBE": {"for_electrons": [1.03, 0.79], "for_holes": [3.52, 3.76]}, "TASK": {"for_electrons": [1.47, 0.99], "for_holes": [4.36, 4.84]}, "PBEsol_on_a_finer_k-mesh": {"for_electrons": [0.96, 0.72], "for_holes": [3.41, 3.65]}}, "r²SCAN+rVV10_in_the_middle": {"upward_polarisation_of_its_structure_at_no_field_uC_per_cm2": 52.0, "upward_displacement_field_uC_per_cm2": 51.2, "strain_across_the_film_percent": 0.1}, "r²SCAN+rVV10_cation_planes_from_the_bottom": {"height_A": [0.0, 2.48, 5.01, 7.53, 10.05, 12.56, 15.1, 17.48], "cations'_offset_above_their_layer's_anions_A": [null, 0.26, 0.27, 0.27, 0.28, 0.27, 0.27, null], "that_offset_in_the_bulk_A": [0.29, 0.29, 0.29, 0.29, 0.29, 0.29, 0.29, 0.29], "states_at_the_Fermi_level_per_eV_and_cation": [0.087, 0.0048, 0.00055, 8.3e-05, 0.00032, 0.0043, 0.054, 0.26], "nearest_phase_of_each_pair_of_neighbouring_layers": ["polar upwards", "polar upwards", "polar upwards", "polar upwards", "polar upwards", "polar upwards", "polar upwards, but distorted"], "cations'_mean_Bader_charge_e": [2.17, 2.65, 2.66, 2.66, 2.66, 2.65, 2.62, 1.71]}, "r²SCAN+rVV10_interfaces": {"bottom": {"outermost_cations_to_the_electrode's_first_plane_A": 2.74, "that_plane's_buckling_A": 0.28, "outermost_non-metals'_heights_beyond_those_cations_A": {"O": [1.34, 1.35, 1.48, 1.5, 1.67, 1.69]}, "contacts_from_the_film_to_the_electrode": [{"pair": "O–Ti", "per_nm2": 22.9, "shortest_and_mean_A": [2.07, 2.15]}, {"pair": "Hf–Ti", "per_nm2": 28.0, "shortest_and_mean_A": [2.91, 3.43]}], "Bader_charge_of_the_electrode's_nearer_half_e_per_nm2": 6.07, "outermost_non-metals'_mean_Bader_charges_e": {"O": -1.38}, "search": "PET-MAD relaxed 192 structures, and DFT tried 4. In J/m² over the chosen one they had 0.05, 0.00, 0.05, 0.03 in r²SCAN+rVV10, roughly, and -0.00, 0.00, 0.01, 0.03 on PET-MAD."}, "top": {"outermost_cations_to_the_electrode's_first_plane_A": 2.52, "that_plane's_buckling_A": 0.58, "outermost_non-metals'_heights_beyond_those_cations_A": {"O": [1.18, 1.18, 1.23, 1.46, 1.47, 1.47]}, "contacts_from_the_film_to_the_electrode": [{"pair": "O–Ti", "per_nm2": 22.9, "shortest_and_mean_A": [2.04, 2.12]}, {"pair": "Hf–Ti", "per_nm2": 26.7, "shortest_and_mean_A": [2.85, 3.22]}], "the_film_is_reconstructed_here": "Its atoms under the outermost cations lie up to 0.6 Å from the bulk's sites.", "Bader_charge_of_the_electrode's_nearer_half_e_per_nm2": 6.51, "outermost_non-metals'_mean_Bader_charges_e": {"O": -1.4}, "search": "PET-MAD relaxed 192 structures, and DFT tried 4. In J/m² over the chosen one they had 0.07, 0.00, 0.08, 0.14 in r²SCAN+rVV10, roughly, and -0.01, 0.00, 0.02, 0.34 on PET-MAD."}}, "r²SCAN+rVV10_structure": {"formula": "O96Hf48Ti60", "cell_A": [[5.221, 0.0, 0.0], [0.0, 15.035, 0.0], [-0.504, -5.392, 33.935]], "only_these_atoms_are_printed": "those from 0.7 Å inside the outermost cations' planes to 3.7 Å outside", "atoms_x_y_z_A": "Ti 3.22 3.71 -2.86; Ti 0.70 5.19 -2.85; Ti 3.30 6.66 -2.84; Ti 0.60 8.14 -2.83; Ti 0.63 14.24 -2.79; Ti 3.26 12.63 -2.77; Ti 0.66 11.19 -2.63; Ti 3.26 0.66 -2.61; Ti 3.11 9.70 -2.60; Ti 0.49 2.14 -2.58; O 4.20 5.17 -1.69; O 1.59 6.68 -1.67; O 3.95 2.34 -1.50; O 1.35 9.51 -1.48; O 1.34 3.71 -1.35; O 3.96 8.17 -1.34; Hf 2.43 2.28 -0.05; Hf 5.04 9.62 -0.04; Hf 5.09 14.71 0.00; Hf 2.48 12.22 0.01; Hf 5.14 4.65 0.04; Hf 2.52 7.28 0.04; Hf 2.36 0.07 17.35; Hf 5.07 6.81 17.35; Hf 2.49 9.83 17.44; Hf 5.08 12.11 17.55; Hf 0.09 2.58 17.58; Hf 2.70 4.41 17.59; O 3.56 6.11 18.65; O 0.85 10.40 18.66; O 0.91 0.96 18.71; O 0.78 13.33 18.93; O 0.81 7.62 18.95; O 3.40 8.85 18.95; Ti 4.68 4.51 19.72; Ti 2.01 2.53 19.78; Ti 1.78 6.08 19.87; Ti 1.85 11.85 19.92; Ti 4.37 10.37 19.95; Ti 4.39 1.06 19.95; Ti 1.76 14.72 20.12; Ti 4.31 7.43 20.14; Ti 1.71 8.96 20.21; Ti 4.45 13.27 20.30"}}, "run_times": ["r²SCAN+rVV10 relaxation of the film's bulk crystal in VASP (12 atoms): 678 s on 32 vCPUs (AMD EPYC).", "r²SCAN+rVV10, PBEsol, LDA, RPBE, TASK band edges of the film's bulk crystal in VASP (12 atoms): 100 s on 32 vCPUs (AMD EPYC).", "HSE06 band edges of the film's bulk crystal in VASP (12 atoms): 1,671 s on 32 vCPUs (AMD EPYC).", "r²SCAN+rVV10 Berry phases and PBEsol optical permittivity of the film's bulk crystal in VASP (12 atoms): 1,045 s on 32 vCPUs (AMD EPYC).", "r²SCAN+rVV10 relaxation of an electrode's bulk crystal in VASP (2 atoms): 327 s on 16 vCPUs (AMD EPYC).", "search for an interface's structure with the learned potential PET-MAD, 2 runs (132 atoms): 592 to 710 s each on 32 vCPUs (AMD EPYC, Intel Xeon).", "first relaxation of a capacitor with the learned potential PET-MAD, 8 runs (168 to 204 atoms): 18 to 22 s each on 8 vCPUs (AMD EPYC).", "r²SCAN+rVV10 relaxation of a capacitor in VASP, with steps from PET-MAD, 9 runs (168 to 204 atoms): 3,460 to 14,031 s each on 32 vCPUs (AMD EPYC, Intel Xeon).", "r²SCAN+rVV10 single point of a capacitor in VASP, with Bader charges by critic2 (204 atoms): 2,397 s on 32 vCPUs (AMD EPYC).", "PBEsol, LDA, RPBE single points of a capacitor in VASP (204 atoms): 2,973 s on 32 vCPUs (Intel Xeon).", "PBEsol single point of a capacitor in VASP (204 atoms): 3,575 s on 32 vCPUs (AMD EPYC).", "r²SCAN+rVV10 single point of a capacitor with spin in VASP (204 atoms): 4,820 s on 32 vCPUs (AMD EPYC).", "TASK single point of a capacitor in VASP (204 atoms): 3,361 s on 32 vCPUs (Intel Xeon).", "r²SCAN+rVV10 band edges and Berry phase of a crystal that repeats the film's middle in VASP (12 atoms): 76 s on 32 vCPUs (AMD EPYC)."]}